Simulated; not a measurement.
{"formula": "Ba2CuSi2O7", "space_group": "C2/c", "property": "altermagnetism and spin splitting", "method": {"name": "r²SCAN+U (U = 3 eV on Cu)", "program": "dft", "known_error": "Its classing of a given order agreed with a second analysis for all 137 antiferromagnets in our tests, so it is as sure as the calculated order and structure."}, "notes": ["The remaining notes are on the crystal's structure and ground state.", "A real form can lie above another if it is made at high pressure or temperature. DFT can also misrank two forms, as r²SCAN puts rutile above anatase, and hcp Co above bcc.", "In our tests on ten oxides and oxychlorides of divalent Cu, the gap in r²SCAN with a U missed measured ones by 0.4 eV on average, and was from 1.0 too narrow to 0.4 too wide.", "r²SCAN+U can choose the wrong magnetic order, or give one to a crystal that really has none."], "caution": "The crystal's structure or ground state is in some doubt; see the notes after the results.", "values": {"is_altermagnet": false, "largest_spin_moment_within_a_sphere_μB": 0.73}, "structure": {"cell": {"a": 8.62, "b": 10.454, "c": 8.494, "beta": 109.56}, "sites": [["Ba", "8f", 0.2296, 0.0428, 0.4701], ["Cu", "4e", 0, 0.7418, 0.25], ["Si", "8f", 0.1146, 0.2699, 0.1409], ["O", "4e", 0, 0.3268, 0.25], ["O", "8f", 0.044, 0.3441, 0.9632], ["O", "8f", 0.102, 0.117, 0.1321], ["O", "8f", 0.203, 0.1761, 0.7539]], "relaxed_in": "r²SCAN+U (U = 3 eV on Cu)", "starting_structure": "a calculated one from the Materials Project"}, "ground_state": {"method": "r²SCAN+U", "program": "dft", "energy_above_hull_meV_per_atom": 24, "magnetic_order": "antiferromagnetic"}, "notes_on_the_results": {"notes": ["In the calculated order, spins are opposed in all of the Cu–Cu pairs at 4.94 Å and in all at 6.60 Å. The real crystal's pattern can be another.", "It isn't an altermagnet, since an inversion takes one spin's atoms to the other's, which makes the two spins' bands the same at every k-point. None of the orders that were searched is one.", "The remaining notes are on the crystal's structure and ground state.", "Another structure of this formula, a measured one (COD 9014399) in space group P-42_1m, lies 9 meV per atom below the crystal."]}}